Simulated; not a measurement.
{"material": "amorphous C₆₅H₃₅ at 1.858 g/cm³", "family": "covalent amorphous films", "design": {"base": "C", "second": "H", "second_percent": 35, "third": null, "third_percent": 0, "fourth": null, "fourth_percent": 0, "packing": 70}, "nominal_atomic_percent": {"C": 65.0, "H": 35.0}, "method": "One cell of this glass, which learned potentials quenched from the melt and DFT then relaxed. One cell's values scatter about the glass's. Springs hindered gas molecules from forming while it was hot, and where there is Si they also hinder any O from bonding to C or H. The density is an input. So fast a quench leaves far more dangling bonds than a real film has, and the composition may really crystallise or unmix. VASP then calculated the cells in r²SCAN+rVV10 at one k-point, without spin. A cell counts as relaxed if no force is over 0.15 eV/Å. A learned potential proposes how the ions follow a strain or a field, and directions in which it slides are pinned. That can leave one cell's modulus a fifth too high. The moduli are Voigt's averages, an upper bound. Neighbours are counted within 0.4 Å of the sum of their covalent radii but not across four-membered rings, and their means are over the atoms other than hydrogen. The mean bond length averages each kind of bond's median, and leaves out bonds to hydrogen. The formation energy is from the elements' crystals and molecules, whose runs had their own cutoff and k-meshes, with no correction. The electrons' responses are plain r²SCAN's. The spectrum is of independent electrons on a finer mesh, with the empty bands raised by HSE06's shift. The index is at 633 nm, from ε∞ in a finite field, with that spectrum's dispersion. A defect's absorption can pull a cell's index below √ε∞.", "check_against_measurements": {"summary": "Against measurements on deposited films, at their measured densities, this method's mean error, and its root-mean-square error in a change, were: Young's modulus 15% high and 31% (9 cases, and 4 with no value); index 31% high and 76% (10 cases, and 7 with no value); dielectric constant κ 4% low and 23% (13 cases, and 1 with no value). Over amorphous materials of all sorts, they were 1% high and 2% for 50 bond lengths, and 1% high and 13% for 53 coordination numbers. The index did no better than predicting no change. No formation energy or thermal conductivity was compared.", "properties": {"Young's modulus": {"bar": "missed, with an error in a change of 31%, against a bar of 22% and 143% for predicting no change", "least_change_taken_as_resolved": "37%"}, "dielectric constant κ": {"bar": "missed, with an error in a change of 23%, against a bar of 15% and 40% for predicting no change", "least_change_taken_as_resolved": "27%"}, "mean bond length": {"bar": "missed, with an error in a change of 2.7% among films, against a bar of 2% and 22% for predicting no change", "least_change_taken_as_resolved": "4%"}, "mean coordination number": {"bar": "missed, with an error in a change of 13% (15% among films), against a bar of 10% and 69% for predicting no change", "least_change_taken_as_resolved": "17%"}}, "failed": {"refractive index": "an error in a change of 76%, against a bar of 3.5% and 18% for predicting no change"}}, "atoms_in_the_cell": {"C": 86, "H": 46}, "density_g_per_cm3": 1.858, "youngs_modulus_gpa": 137.502, "mean_coordination": 3.372, "mean_bond_length_angstrom": 1.479, "formation_energy_ev_per_atom": 0.262, "pressure_gpa": 3.194, "bulk_modulus_gpa": 93.345, "shear_modulus_gpa": 54.804, "hse06_gap_between_levels_at_gamma_ev": 0.363, "failures": ["It gave no response to a field. Its ε∞ was very uneven or far too large, as a level in the gap can make it, and is left out."], "structure_from_the_learned_potential": {"cubic_cell_side_angstrom": 9.881, "positions_angstrom": {"C": [[0.902, 9.494, 3.007], [7.218, 3.472, 4.139], [2.045, 8.847, 0.403], [5.934, 1.653, 5.29], [4.026, 0.751, 6.343], [8.375, 3.577, 1.926], [5.608, 4.736, 6.44], [4.48, 6.168, 2.666], [2.368, 8.037, 4.493], [7.614, 4.936, 3.904], [7.478, 0.669, 7.706], [4.647, 6.75, 3.912], [9.251, 5.382, 7.197], [2.92, 2.671, 2.569], [9.248, 5.516, 9.738], [3.841, 4.96, 2.336], [8.75, 8.324, 3.053], [9.516, 6.57, 4.689], [9.82, 7.344, 3.481], [3.357, 2.243, 8.238], [5.507, 0.945, 2.863], [7.318, 4.846, 8.289], [1.812, 4.866, 6.879], [7.907, 7.671, 0.54], [5.16, 1.013, 4.209], [2.207, 7.278, 8.249], [0.987, 2.049, 5.888], [8.452, 3.77, 3.418], [3.154, 1.242, 0.543], [3.899, 0.411, 4.824], [2.682, 7.421, 6.808], [8.76, 6.447, 0.684], [9.683, 2.626, 5.305], [8.116, 0.055, 1.516], [2.215, 4.07, 5.814], [7.842, 8.371, 9.009], [5.414, 9.006, 9.218], [4.184, 7.091, 0.426], [3.121, 3.622, 0.403], [8.362, 5.718, 4.943], [2.756, 8.514, 9.005], [8.447, 1.55, 7.04], [8.034, 0.039, 9.005], [4.699, 7.244, 1.69], [6.291, 7.815, 7.193], [8.692, 5.178, 8.461], [1.751, 0.525, 2.335], [8.326, 8.623, 1.631], [6.057, 1.301, 7.878], [4.214, 8.099, 9.231], [2.347, 4.732, 8.208], [2.599, 3.417, 8.897], [2.206, 2.632, 6.126], [5.308, 9.774, 1.881], [6.329, 4.578, 9.359], [1.297, 8.169, 3.388], [3.439, 4.844, 0.982], [3.421, 5.964, 0.134], [4.642, 8.146, 3.752], [0.636, 5.727, 6.687], [4.994, 8.49, 2.352], [0.618, 6.673, 5.661], [8.167, 5.316, 6.247], [3.658, 8.874, 4.453], [8.641, 0.84, 2.663], [3.224, 1.93, 6.893], [5.156, 0.629, 8.969], [5.418, 1.258, 6.512], [9.381, 9.697, 3.456], [6.479, 8.291, 8.421], [6.993, 4.886, 6.939], [2.391, 0.236, 1.091], [3.889, 1.293, 9.15], [1.035, 7.0, 2.519], [7.325, 0.558, 0.373], [3.182, 2.506, 1.196], [9.709, 3.496, 4.171], [2.188, 4.427, 4.347], [2.044, 1.72, 3.019], [2.637, 5.931, 8.832], [8.414, 2.131, 5.803], [3.379, 3.897, 3.329], [1.637, 7.79, 5.794], [0.913, 4.125, 3.674], [5.851, 0.059, 0.443], [7.159, 2.451, 5.067]], "H": [[7.702, 2.766, 1.688], [0.862, 1.035, 6.272], [7.842, 8.128, 3.639], [7.85, 1.306, 3.235], [3.461, 8.171, 6.753], [7.308, 1.648, 0.336], [9.337, 3.367, 1.461], [1.577, 3.009, 9.036], [8.567, 7.903, 8.339], [4.979, 5.545, 6.822], [3.153, 6.498, 6.467], [9.04, 6.304, 1.712], [7.957, 4.459, 1.477], [1.085, 8.686, 6.124], [5.355, 7.89, 6.659], [2.67, 9.356, 8.317], [2.297, 5.507, 4.309], [6.211, 2.338, 8.187], [1.111, 7.302, 8.277], [0.803, 4.534, 2.679], [9.319, 9.831, 4.541], [6.879, 7.362, 0.786], [5.328, 4.527, 8.94], [2.776, 7.057, 4.269], [9.375, 1.689, 7.581], [0.826, 7.15, 1.482], [4.421, 7.485, 8.355], [4.224, 3.605, 3.97], [9.093, 0.292, 9.101], [7.1, 5.458, 3.104], [3.862, 9.765, 6.975], [1.658, 6.15, 2.714], [5.149, 3.811, 6.79], [5.561, 4.731, 5.36], [7.333, 9.746, 6.984], [6.32, 5.355, 0.242], [3.063, 1.01, 4.462], [1.556, 1.842, 3.96], [0.957, 8.838, 0.252], [0.16, 4.896, 0.266], [6.118, 1.771, 2.519], [7.118, 7.395, 6.643], [4.462, 6.278, 4.857], [6.509, 3.635, 9.879], [2.255, 8.048, 1.096], [9.319, 1.621, 2.34]]}}, "structure_relaxed_by_dft": {"cubic_cell_side_angstrom": 9.881, "positions_angstrom": {"C": [[0.907, 9.51, 3.017], [7.251, 3.495, 4.153], [2.062, 8.85, 0.422], [5.897, 1.708, 5.288], [4.021, 0.729, 6.345], [8.34, 3.542, 1.943], [5.581, 4.709, 6.449], [4.501, 6.177, 2.679], [2.374, 8.038, 4.509], [7.6, 4.962, 3.859], [7.476, 0.65, 7.673], [4.688, 6.764, 3.929], [9.246, 5.343, 7.171], [2.908, 2.675, 2.58], [9.254, 5.469, 9.726], [3.873, 4.961, 2.352], [8.775, 8.322, 3.049], [9.509, 6.56, 4.681], [9.846, 7.341, 3.473], [3.368, 2.26, 8.238], [5.507, 0.977, 2.854], [7.302, 4.82, 8.28], [1.814, 4.858, 6.902], [7.93, 7.658, 0.537], [5.135, 1.061, 4.194], [2.18, 7.283, 8.271], [1.0, 2.018, 5.823], [8.48, 3.794, 3.435], [3.164, 1.241, 0.552], [3.875, 0.442, 4.809], [2.666, 7.422, 6.825], [8.783, 6.424, 0.663], [9.707, 2.61, 5.26], [8.133, 0.051, 1.513], [2.221, 4.059, 5.83], [7.849, 8.356, 9.002], [5.42, 8.997, 9.225], [4.181, 7.093, 0.435], [3.149, 3.621, 0.415], [8.336, 5.718, 4.922], [2.753, 8.516, 9.017], [8.451, 1.544, 6.992], [8.039, 0.029, 8.986], [4.704, 7.254, 1.699], [6.272, 7.786, 7.198], [8.706, 5.118, 8.441], [1.731, 0.536, 2.339], [8.351, 8.618, 1.626], [6.064, 1.298, 7.865], [4.21, 8.094, 9.234], [2.337, 4.731, 8.226], [2.607, 3.416, 8.91], [2.233, 2.619, 6.105], [5.309, 9.796, 1.876], [6.311, 4.594, 9.365], [1.309, 8.166, 3.38], [3.445, 4.849, 1.006], [3.409, 5.969, 0.154], [4.671, 8.168, 3.78], [0.641, 5.707, 6.677], [5.0, 8.513, 2.366], [0.607, 6.666, 5.66], [8.157, 5.294, 6.227], [3.654, 8.889, 4.444], [8.653, 0.844, 2.666], [3.217, 1.922, 6.892], [5.164, 0.62, 8.948], [5.402, 1.279, 6.502], [9.377, 9.703, 3.484], [6.48, 8.266, 8.426], [6.978, 4.85, 6.94], [2.429, 0.232, 1.112], [3.898, 1.304, 9.15], [1.066, 7.006, 2.498], [7.339, 0.557, 0.363], [3.211, 2.504, 1.206], [9.739, 3.548, 4.178], [2.223, 4.439, 4.353], [1.961, 1.78, 2.979], [2.607, 5.932, 8.856], [8.427, 2.071, 5.724], [3.393, 3.888, 3.351], [1.628, 7.785, 5.799], [0.921, 4.222, 3.703], [5.861, 0.053, 0.444], [7.153, 2.439, 5.036]], "H": [[7.619, 2.755, 1.746], [0.874, 1.005, 6.204], [7.862, 8.098, 3.628], [7.861, 1.319, 3.236], [3.433, 8.186, 6.775], [7.329, 1.65, 0.329], [9.289, 3.265, 1.48], [1.581, 3.003, 9.06], [8.569, 7.882, 8.327], [4.974, 5.561, 6.783], [3.168, 6.512, 6.49], [9.084, 6.296, 1.689], [7.974, 4.431, 1.455], [1.062, 8.675, 6.137], [5.33, 7.863, 6.67], [2.662, 9.359, 8.327], [2.388, 5.519, 4.359], [6.22, 2.341, 8.174], [1.083, 7.337, 8.315], [0.776, 4.703, 2.743], [9.272, 9.828, 4.571], [6.896, 7.353, 0.791], [5.301, 4.591, 8.954], [2.785, 7.058, 4.306], [9.345, 1.772, 7.569], [0.83, 7.154, 1.46], [4.415, 7.491, 8.351], [4.233, 3.576, 3.991], [9.102, 0.287, 9.068], [7.083, 5.495, 3.063], [3.876, 9.734, 6.974], [1.718, 6.165, 2.667], [5.099, 3.82, 6.862], [5.526, 4.644, 5.367], [7.324, 9.713, 6.967], [6.342, 5.367, 0.258], [3.038, 1.057, 4.482], [1.467, 1.889, 3.923], [0.97, 8.858, 0.284], [0.14, 4.823, 0.279], [6.157, 1.782, 2.521], [7.091, 7.352, 6.638], [4.515, 6.281, 4.876], [6.449, 3.637, 0.001], [2.27, 8.048, 1.115], [9.35, 1.612, 2.347]]}}, "run_times": ["melt and quenches on learned NEPs in LAMMPS, and an anneal on PET-MAD-S 1.6, 6 runs (131 to 132 atoms): 4,427 to 7,813 s each on 4 vCPUs (AMD EPYC, Intel Xeon).", "r²SCAN+rVV10 relaxation in VASP, 6 runs (131 to 132 atoms): 322 to 588 s each on 16 vCPUs (AMD EPYC, Intel Xeon).", "r²SCAN response to a field in VASP, with no result, 3 runs: 50 to 69 s each on 16 vCPUs (AMD EPYC).", "r²SCAN+rVV10 elastic constants in VASP, 6 runs (131 to 132 atoms): 555 to 1,048 s each on 16 vCPUs (AMD EPYC, Intel Xeon).", "HSE06 levels in VASP, 4 runs (131 to 132 atoms): 89 to 660 s each on 16 vCPUs (AMD EPYC).", "r²SCAN optical spectrum in VASP, 4 runs (131 to 132 atoms): 289 to 397 s each on 16 vCPUs (AMD EPYC, Intel Xeon).", "r²SCAN response to a field in VASP (132 atoms): 1,684 s on 16 vCPUs (AMD EPYC).", "a step, with no result: 7,968 s on 16 vCPUs (AMD EPYC).", "r²SCAN+rVV10 force constants in VASP (132 atoms): 806 s on 16 vCPUs (AMD EPYC)."]}